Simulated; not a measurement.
{"formula": "HfTaO3N", "space_group": "P2_1", "property": "refractive index and optical absorption", "method": {"name": "r²SCAN by independent particles, moved to HSE06's gap, without excitons, local fields, phonons or spin–orbit coupling", "program": "dft", "known_error": "In our tests on 54 crystals with direct gaps over 1.2 eV, it missed the refractive index measured below the gap by 3% on average, while Abbe numbers were about a quarter too high, and absorption near the edge was often only half the measured."}, "notes": ["The onsets share the error of HSE06's gap. In our tests on 35 oxides of early transition metals to which it gave over 4 eV, HSE06's gap was always wider than the measured one, mostly an edge of absorption, by 1.0 eV on average.", "Coordinates of k are in the reciprocal axes of the conventional cell.", "The remaining notes are on the crystal's structure and ground state.", "In a wide-gap oxide of Ti, V, Nb, Ta, Mo or W, the gap in r²SCAN is typically 0 to 15% below the measured edge of absorption, by our tests."], "structure": {"cell": {"a": 5.043, "b": 5.09, "c": 5.278, "beta": 99.14}, "sites": [["Hf", "2a", 0.2181, 0, 0.0359], ["Ta", "2a", 0.2123, 0.5919, 0.5368], ["O", "2a", 0.0537, 0.292, 0.7713], ["O", "2a", 0.4258, 0.6969, 0.8948], ["O", "2a", 0.4415, 0.844, 0.3979], ["N", "2a", 0.0519, 0.3045, 0.2906]], "relaxed_in": "r²SCAN", "starting_structure": "a calculated one from the Materials Project"}, "values": {"refractive_index_at_long_wavelengths": 2.36, "electronic_permittivity": 5.56, "refractive_index_at_589_nm": 2.43, "refractive_index_at_589_nm_by_polarisation": {"at 20° from c": 2.37, "at 11° from a": 2.42, "along b": 2.49}, "birefringence_at_long_wavelengths": 0.095, "birefringence_at_589_nm": 0.11, "abbe_number": 27, "onset_of_direct_absorption_at_1_per_μm_eV": 4.26, "onset_above_band_gap_eV": 0.06, "onset_of_direct_absorption_at_10_per_μm_eV": 4.56, "direct_absorption_at_589_nm_per_μm": 0, "efficiency_of_an_ideal_solar_cell_0.5_μm_thick_by_direct_absorption_percent": 0.0}, "ground_state": {"method": "r²SCAN", "program": "dft", "energy_above_hull_meV_per_atom": 52, "magnetic_order": "none"}, "notes_on_the_results": {"notes": ["Every transition is moved up by 0.85 eV, which makes the least direct gap 4.25 eV, as in HSE06. The band gap in HSE06 is 4.19 eV, and without phonons nothing is absorbed between the two.", "The transition across r²SCAN's least direct gap, at a point near k = (0.45, 0, 0.05), is weak: its Kane energy 2|p|²/m is 0.73 eV, as a mean over polarisations. The first transition at that point whose mean Kane energy is 1 eV or more lies 1.13 eV higher.", "Some polarisation reaches 1 per μm at 4.25 eV, and at 4.47 eV all of them do, a spread of 0.22 eV. The first polarisation lies along c and the last nearly perpendicular to the bc plane, 89° apart.", "Up to 11 eV, the mean ε₂, smoothed by 0.1 eV, has peaks of 6.3 at 6.5 eV and 7.8 at 9.5 eV."]}, "run_times": {"this_property": ["HSE06 single point with band energies (12 atoms, 40 k-points, bands at 6 k-points): 14 s on 16 vCPUs (AMD EPYC).", "r²SCAN single point with independent-particle optics (12 atoms, 126 k-points, 114 bands, k·p interpolation between the k-points): 46 s on 4 vCPUs (AMD EPYC).", "r²SCAN single point with independent-particle optics (12 atoms, 126 k-points, 1 k-point for the optics, 39 empty bands): 27 s on 4 vCPUs (AMD EPYC).", "Together these used 8.6 vCPU-minutes."]}}